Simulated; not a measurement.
{"material": "amorphous SiO₂/largely crystalline HfO₂ with an oxide layer of 75% Li and 25% Ga", "family": "dipole layers between amorphous silica and largely crystalline hafnia", "design": {"dopant": "Li", "codopant": "Ga", "share": 25}, "added_cations_1e14_per_cm2": {"Ga": 1.81, "Li": 5.44}, "method": "Learned potentials made this structure. NEP89 quenched the two films, and PET-MAD relaxed them, and then, with every mass set to 25 u, melted the middle of the stack at 5000 K, held it at 3200 K for 4.5 ps, cooled it to 1400 K in 9 ps and then to 100 K, and relaxed it. r²SCAN at 500 eV (PAW, Γ point, dipole correction) then relaxed it for up to 12 steps, towards 0.12 eV/Å. Atoms tagged 0 stayed where the potentials put them, and those tagged 2 moved as one body. The undoped stacks' and crystalline oxides' values were calculated beforehand in the DFT code, with the same PAW files. A threshold shift is the vacuum step of a blank, which is the same stack with a layer of HfO₂, less this stack's.", "check_against_measurements": "This method missed its check: for six elements, differences between mean shifts were 0.32 V off, where 0.25 was allowed and predicting no change gives 0.44. That supports a large change's direction, and not its size. The other quantities are unchecked. No measured shift was compared for Ga. No measured shift was compared for Li.", "limits": "There is no silicon channel, gate metal or fixed charge, and the layer was put at the interface by hand. The potentials have no explicit long-range electrostatics. PET-MAD's energies favour large dipoles more than r²SCAN's do, so it probably exaggerates differences between layers. The slab's free faces can set its gap. The melt's height is fixed by an assumed volume for each oxide, which the added thickness mostly repeats.", "note": "This is one small glass. Its step scatters from glass to glass by 0.6 to 1.2 V, depending on the layer, so only the mean of many is a prediction. A state's shares are as the DFT code divides it among the atoms, and another division would give other shares.", "zero_of_the_shifts": "The blank only adds HfO₂ to HfO₂, which should shift nothing, yet its vacuum step lies 0.26 ± 0.05 V from that of the stack with no layer, for an unknown cause. So the zero of these shifts is unsure by about that much, and those from the blank were mostly more negative than the measured ones.", "threshold_shift_of_all_cells_V": {"mean": -0.715, "standard_error": 0.075, "cells": 126, "mean_from_the_stack_with_no_layer": -0.449}, "r2SCAN": {"vacuum_step_hafnia_less_silica_eV": 0.085, "slab_gap_eV": 3.857, "highest_filled_state_shares": {"O": 0.95, "Si": 0.0, "Hf": 0.05, "Li": 0.0, "Ga": 0.0}, "lowest_empty_state_shares": {"O": 0.6, "Si": 0.13, "Hf": 0.09, "Li": 0.06, "Ga": 0.11}, "threshold_shift_V": -1.725, "largest_force_left_eV_per_angstrom": 0.114, "dopants": {"Ga": {"effective_coordination_number": 3.69, "oxygen_bond_angstrom": 1.854, "share_of_its_oxygens_on_Si": 0.29, "share_of_its_oxygens_on_Hf": 0.57}, "Li": {"effective_coordination_number": 2.85, "oxygen_bond_angstrom": 1.953, "share_of_its_oxygens_on_Si": 0.33, "share_of_its_oxygens_on_Hf": 0.73}}, "Si_O_Si_bridges": 45, "oxygens_on_one_Si": 6, "O_O_bonds": 0}, "HSE06_on_that_structure": {"vacuum_step_hafnia_less_silica_eV": 0.03, "slab_gap_eV": 4.915}, "structure_from_the_learned_potentials": {"cell_angstrom": [10.5, 10.5, 28.0], "elements": "O O Si O Si O Si O O O O Si O Si O O Si O O O O O O Si O O O O Si O O O Si Si Si O O Si O O Si O Si O O Si Si O O Si O Si Si O Si Si O O O O O O O O O O O Si O O Si Si O O Hf Hf O O O Hf Hf O O O O Hf Hf O Hf O Hf Hf O O O O O O O Hf Hf O O O O O O O O O Hf Hf O O O Hf Hf O O Hf O Hf O O O O Hf O Hf Hf O Hf Hf O O O O O Hf O Hf O O O Li O Ga Ga Li O Li O Li O Li O O Li", "tags": "00001100111011010101000000110000100001011011001110101111010001100100101011122122111212212221211121221111211112211212122221222111222112221212122111111111111111", "positions_angstrom": [[2.664, 7.051, 7.716], [5.564, 3.476, 8.187], [6.219, 0.589, 7.217], [2.446, 10.055, 9.127], [4.272, 3.973, 12.081], [6.083, 0.316, 10.733], [6.163, 3.412, 6.686], [1.375, 8.033, 5.683], [8.534, 10.298, 10.188], [6.724, 6.324, 10.228], [0.213, 7.264, 12.457], [8.824, 4.387, 7.505], [4.886, 5.512, 12.041], [6.442, 2.738, 14.14], [7.292, 1.156, 8.329], [0.916, 5.356, 10.802], [5.41, 6.345, 6.193], [4.114, 7.05, 10.076], [6.736, 7.254, 5.884], [0.469, 9.966, 10.67], [0.376, 8.959, 7.934], [8.032, 5.595, 8.184], [9.531, 3.603, 8.745], [0.558, 3.048, 8.767], [3.46, 4.846, 8.765], [6.916, 9.828, 6.482], [5.04, 3.039, 13.212], [7.98, 2.295, 10.698], [0.179, 8.973, 6.336], [4.008, 6.889, 5.499], [3.392, 2.081, 8.787], [5.607, 4.732, 5.869], [1.103, 3.927, 11.485], [7.649, 8.38, 6.675], [3.836, 6.4, 8.643], [9.908, 4.815, 6.364], [5.872, 1.86, 6.22], [9.523, 10.182, 11.461], [5.21, 6.528, 7.792], [1.299, 7.703, 10.017], [8.895, 2.496, 12.057], [7.77, 8.082, 8.285], [5.386, 6.736, 11.046], [9.301, 6.909, 10.164], [9.162, 8.438, 6.037], [3.307, 0.58, 8.165], [7.957, 6.78, 9.265], [8.954, 9.177, 12.556], [10.144, 3.581, 12.196], [0.934, 4.253, 6.258], [2.581, 3.876, 12.276], [4.21, 3.451, 9.051], [7.413, 0.934, 9.957], [2.391, 5.649, 16.542], [1.093, 9.148, 9.36], [5.442, 9.774, 11.832], [0.987, 2.714, 5.637], [4.588, 3.349, 10.626], [1.383, 4.032, 7.788], [1.86, 5.415, 5.625], [4.829, 0.07, 7.913], [1.178, 2.851, 10.248], [9.699, 1.103, 12.244], [2.594, 0.757, 6.71], [7.766, 3.491, 6.705], [7.817, 2.751, 13.231], [0.278, 0.039, 5.83], [2.464, 6.873, 6.096], [5.83, 8.179, 11.626], [0.528, 1.597, 8.018], [0.256, 6.832, 10.935], [1.073, 1.298, 6.489], [4.893, 5.647, 16.825], [2.495, 0.094, 18.149], [0.932, 7.116, 17.249], [2.497, 8.987, 22.08], [1.026, 8.99, 20.687], [9.824, 2.306, 16.522], [8.997, 8.998, 20.48], [2.499, 1.985, 22.08], [9.184, 9.068, 18.378], [10.147, 0.318, 18.902], [10.188, 7.286, 18.851], [1.351, 0.238, 22.501], [6.517, 3.984, 15.138], [2.498, 5.483, 22.078], [10.414, 3.736, 20.965], [1.969, 1.986, 16.555], [7.751, 5.488, 22.064], [3.796, 7.236, 22.45], [5.161, 7.237, 20.974], [3.389, 1.972, 18.312], [3.795, 0.236, 22.455], [8.031, 0.057, 17.398], [5.378, 9.121, 16.825], [2.449, 7.215, 18.666], [8.998, 1.987, 20.482], [6.469, 1.386, 15.054], [1.03, 5.486, 20.682], [5.159, 0.237, 20.977], [3.536, 5.487, 18.357], [3.152, 0.131, 14.912], [4.974, 0.324, 18.754], [10.286, 5.438, 16.821], [3.743, 8.991, 20.494], [7.097, 2.364, 17.842], [1.02, 7.257, 15.049], [4.89, 3.837, 18.817], [4.674, 2.164, 16.79], [6.273, 8.988, 20.681], [5.162, 3.736, 20.974], [0.717, 3.692, 17.111], [10.164, 3.495, 18.791], [6.275, 1.985, 20.688], [5.903, 9.896, 13.395], [10.416, 7.237, 20.963], [3.731, 8.975, 18.308], [9.048, 7.24, 22.432], [6.605, 0.235, 22.499], [7.75, 8.988, 22.066], [9.001, 5.489, 20.479], [6.258, 7.224, 17.178], [1.351, 3.737, 22.501], [9.046, 0.24, 22.443], [3.747, 1.984, 20.494], [2.337, 3.773, 18.415], [1.594, 10.387, 16.172], [2.656, 8.533, 16.568], [7.753, 1.986, 22.07], [10.413, 0.24, 20.967], [3.795, 3.733, 22.45], [6.137, 0.609, 16.952], [8.983, 1.857, 18.294], [6.275, 5.488, 20.68], [6.606, 3.741, 22.495], [1.353, 7.234, 22.496], [5.004, 7.251, 18.785], [9.046, 3.739, 22.435], [10.066, 8.288, 14.119], [3.747, 5.483, 20.494], [6.125, 3.993, 17.096], [1.029, 1.988, 20.685], [6.607, 7.239, 22.494], [7.434, 5.472, 17.287], [8.902, 5.755, 18.563], [4.097, 7.656, 14.211], [2.842, 7.015, 15.278], [4.123, 9.463, 13.949], [7.285, 8.533, 13.535], [8.428, 7.594, 14.915], [9.351, 1.02, 15.137], [0.193, 10.174, 14.711], [3.512, 1.943, 15.283], [0.111, 8.975, 16.959], [8.688, 5.837, 15.802], [3.832, 9.93, 12.02], [7.621, 7.904, 18.284], [2.365, 0.117, 11.193]]}, "structure_after_r2SCAN": {"cell_angstrom": [10.5, 10.5, 28.0], "elements": "O O Si O Si O Si O O O O Si O Si O O Si O O O O O O Si O O O O Si O O O Si Si Si O O Si O O Si O Si O O Si Si O O Si O Si Si O Si Si O O O O O O O O O O O Si O O Si Si O O Hf Hf O O O Hf Hf O O O O Hf Hf O Hf O Hf Hf O O O O O O O Hf Hf O O O O O O O O O Hf Hf O O O Hf Hf O O Hf O Hf O O O O Hf O Hf Hf O Hf Hf O O O O O Hf O Hf O O O Li O Ga Ga Li O Li O Li O Li O O Li", "tags": "00001100111011010101000000110000100001011011001110101111010001100100101011122122111212212221211121221111211112211212122221222111222112221212122111111111111111", "positions_angstrom": [[2.664, 7.051, 7.716], [5.564, 3.476, 8.187], [6.219, 0.589, 7.217], [2.446, 10.055, 9.127], [4.234, 4.136, 12.047], [6.032, 0.461, 10.626], [6.163, 3.412, 6.686], [1.375, 8.033, 5.683], [8.515, 10.416, 10.168], [6.695, 6.401, 10.23], [0.07, 7.432, 12.488], [8.824, 4.387, 7.505], [4.839, 5.67, 12.011], [6.473, 3.108, 14.028], [7.292, 1.156, 8.329], [0.952, 5.514, 10.813], [5.41, 6.345, 6.193], [4.087, 7.127, 10.033], [6.736, 7.254, 5.884], [0.455, 10.143, 10.623], [0.376, 8.959, 7.934], [8.032, 5.595, 8.184], [9.531, 3.603, 8.745], [0.558, 3.048, 8.767], [3.46, 4.846, 8.765], [6.916, 9.828, 6.482], [4.993, 3.276, 13.219], [7.932, 2.443, 10.598], [0.179, 8.973, 6.336], [4.008, 6.889, 5.499], [3.392, 2.081, 8.787], [5.607, 4.732, 5.869], [1.105, 4.068, 11.45], [7.649, 8.38, 6.675], [3.836, 6.4, 8.643], [9.908, 4.815, 6.364], [5.872, 1.86, 6.22], [9.523, 10.39, 11.418], [5.21, 6.528, 7.792], [1.245, 7.827, 10.088], [8.861, 2.722, 11.934], [7.77, 8.082, 8.285], [5.36, 6.883, 11.021], [9.278, 6.922, 10.167], [9.162, 8.438, 6.037], [3.307, 0.58, 8.165], [7.947, 6.789, 9.268], [8.961, 9.429, 12.543], [10.122, 3.777, 12.105], [0.934, 4.253, 6.258], [2.563, 4.014, 12.256], [4.21, 3.451, 9.051], [7.393, 1.043, 9.938], [2.463, 6.128, 16.388], [1.06, 9.228, 9.371], [5.414, 9.946, 11.751], [0.987, 2.714, 5.637], [4.569, 3.429, 10.631], [1.383, 4.032, 7.788], [1.86, 5.415, 5.625], [4.829, 0.07, 7.913], [1.196, 2.952, 10.243], [9.671, 1.34, 12.128], [2.594, 0.757, 6.71], [7.766, 3.491, 6.705], [7.782, 3.106, 13.049], [0.278, 0.039, 5.83], [2.464, 6.873, 6.096], [5.787, 8.35, 11.533], [0.528, 1.597, 8.018], [0.202, 6.947, 10.996], [1.073, 1.298, 6.489], [4.986, 6.213, 16.599], [2.585, 0.634, 17.926], [1.019, 7.66, 17.088], [2.584, 9.58, 21.866], [1.113, 9.583, 20.472], [9.939, 2.861, 16.309], [9.084, 9.591, 20.265], [2.586, 2.578, 21.865], [9.265, 9.64, 18.17], [10.251, 0.891, 18.674], [10.261, 7.863, 18.646], [1.438, 0.832, 22.286], [6.594, 4.406, 14.944], [2.585, 6.076, 21.863], [10.501, 4.33, 20.75], [2.074, 2.529, 16.335], [7.838, 6.082, 21.85], [3.883, 7.829, 22.235], [5.248, 7.831, 20.76], [3.467, 2.52, 18.098], [3.881, 0.829, 22.24], [8.16, 0.633, 17.17], [5.456, 9.681, 16.594], [2.539, 7.765, 18.475], [9.084, 2.581, 20.268], [6.568, 1.756, 14.906], [1.116, 6.079, 20.467], [5.245, 0.83, 20.762], [3.651, 6.044, 18.166], [3.242, 0.647, 14.73], [5.049, 0.885, 18.559], [10.372, 5.996, 16.632], [3.83, 9.584, 20.279], [7.194, 2.925, 17.658], [1.148, 7.742, 14.877], [4.985, 4.413, 18.605], [4.774, 2.709, 16.588], [6.36, 9.582, 20.466], [5.249, 4.33, 20.759], [0.834, 4.259, 16.908], [10.262, 4.078, 18.573], [6.362, 2.579, 20.473], [5.978, 10.186, 13.258], [10.503, 7.831, 20.748], [3.833, 9.517, 18.102], [9.135, 7.834, 22.218], [6.692, 0.828, 22.284], [7.837, 9.582, 21.851], [9.088, 6.083, 20.264], [6.394, 7.783, 16.918], [1.438, 4.331, 22.286], [9.133, 0.833, 22.228], [3.834, 2.577, 20.279], [2.436, 4.315, 18.229], [1.676, 10.934, 15.971], [2.739, 9.062, 16.369], [7.839, 2.58, 21.855], [10.5, 0.833, 20.752], [3.882, 4.326, 22.235], [6.24, 1.145, 16.822], [9.092, 2.441, 18.088], [6.362, 6.082, 20.465], [6.693, 4.334, 22.28], [1.44, 7.828, 22.281], [5.102, 7.816, 18.55], [9.132, 4.332, 22.221], [10.086, 8.704, 14.128], [3.834, 6.077, 20.279], [6.202, 4.538, 16.903], [1.116, 2.582, 20.47], [6.694, 7.832, 22.279], [7.516, 6.006, 17.104], [8.989, 6.319, 18.369], [4.278, 8.068, 14.161], [2.953, 7.47, 15.153], [4.232, 9.878, 13.948], [7.339, 8.881, 13.52], [8.411, 8.085, 14.975], [9.374, 1.456, 15.065], [0.273, 10.634, 14.503], [3.613, 2.47, 15.066], [0.166, 9.488, 16.712], [8.757, 6.275, 15.682], [3.827, 10.147, 11.977], [7.68, 8.506, 18.082], [2.318, 0.278, 11.214]]}, "run_times": ["melt and quench of 2 cells with the learned potential PET-MAD, 64 runs (158 atoms): 2,067 to 6,569 s each on 4 vCPUs (AMD EPYC, Intel Xeon).", "r²SCAN relaxation, 126 runs (158 atoms): 96 to 869 s each on 16 vCPUs (AMD EPYC, Intel Xeon).", "HSE06 single point, 4 runs (158 atoms): 362 to 880 s each on 16 vCPUs (AMD EPYC, Intel Xeon)."]}